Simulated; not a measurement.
{"formula": "Ba2PuO5", "space_group": "C2/c", "property": "magnetic ground state among collinear orders", "method": {"name": "r²SCAN+U (U = 1 eV on Pu)", "program": "dft", "known_error": "Our tests don't give its error for the magnetic order of a compound of Np or Pu, and it can choose the wrong order, or give one to a crystal that really has none."}, "notes": ["The moments are spins alone, and a site's is that within a sphere whose radius is about 0.4 of its atom's shortest bond.", "A label such as O1 counts that element's sites, in the structure's order.", "The values with spin–orbit coupling rest on a further run, with no atom moved and the spins started along c. All the others leave it out. A small change in an actinide's spin doesn't show that the coupling matters little.", "The moments on plutonium are the spins alone, without the orbital moment, which opposes the spin and is usually as large or larger. The real moments on plutonium, and their order, may be quite different, or they may vanish.", "With spin–orbit coupling a gap in r²SCAN+U is usually too narrow, so it needn't be nearer the real one than the gap without."], "caution": "Some of these results are doubtful; see the notes after them.", "structure": {"cell": {"a": 12.141, "b": 5.948, "c": 8.453, "beta": 109.58}, "sites": [["Ba", "8f", 0.1656, 0.4618, 0.3306], ["Pu", "4a", 0, 0, 0], ["O", "4e", 0, 0.118, 0.25], ["O", "8f", 0.128, 0.2153, 0.0316], ["O", "8f", 0.1295, 0.2369, 0.5937]], "relaxed_in": "r²SCAN+U (U = 1 eV on Pu)", "starting_structure": "a calculated one from the Alexandria database"}, "values": {"magnetic_order": "antiferromagnetic", "kind_of_order_is_decided_in_this_method": false, "net_moment_μB_per_formula_unit": 0.0, "site_moments_μB": {"Pu": [2.04, -2.04], "O1": [0.05, -0.05], "O2": [0.12, -0.12], "O3": [0.09, -0.09]}, "with_spin_orbit": {"sizes_of_spin_moments_μB": {"Pu": 1.83}}, "without_it_on_the_same_k_points": {"sizes_of_spin_moments_μB": {"Pu": 2.04}}, "list_of_orders": [{"order": "the ground state's order (spins opposed in none of the Pu–Pu pairs at 4.23 Å, all at 5.95 Å and half at 6.76 Å)", "energy_meV_per_magnetic_atom": -0.4}, {"order": "spins opposed in none of the Pu–Pu pairs at 4.23 Å, none at 5.95 Å and all at 6.76 Å", "energy_meV_per_magnetic_atom": -0.2}, {"order": "parallel spins", "energy_meV_per_magnetic_atom": 0}, {"order": "spins opposed in half of the Pu–Pu pairs at 4.23 Å, all at 5.95 Å and half at 6.76 Å", "energy_meV_per_magnetic_atom": 3.9}, {"order": "spins opposed in all of the Pu–Pu pairs at 4.23 Å, none at 5.95 Å and all at 6.76 Å", "energy_meV_per_magnetic_atom": 7.6}]}, "ground_state": {"method": "r²SCAN+U", "program": "dft", "energy_above_hull_meV_per_atom": 0}, "notes_on_the_results": {"notes": ["By their coarse meshes of k-points, the list's energies can be several meV off.", "The magnetic order is undecided, since the lowest states are too close to rank with confidence. One of them has a net moment of 2.0 μB per formula unit, and the values are for another. Spins are parallel out to 4.23 Å, and opposed in all of the Pu–Pu pairs at 5.95 Å and in half at 6.76 Å. The spins form alternating (110) layers, 5.3 Å apart. The pairs that O bridges at over 140° are Pu–O–Pu at 4.23 Å (143°), all parallel.", "This is the lowest state found from ten collinear starts. The list's distances and energies, per Pu, are from rougher runs with fewer k-points, on the structure relaxed from parallel spins. With the full k-points, and relaxed only where that promised a gain, this state lies 0.4 meV per Pu below parallel spins. Relaxing this order promised next to no gain, so its structure is the one to which the parallel start relaxed. The gap depends on the order: in r²SCAN+U and on the same k-points, another state, with a net moment of 2.0 μB per formula unit, has a gap that is 0.11 eV narrower. The list leaves out further states, from +4.0 up.", "The electrons with a U may settle in several states, and this is the lowest that a search found in this cell.", "The ground state's band edges weren't searched for again with spin–orbit coupling, so its gap with that may be too wide."]}}